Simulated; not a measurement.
{"formula": "Ni2IrAu", "space_group": "P4/mmm", "property": "Bader charges", "method": {"name": "r²SCAN, with Bader's analysis of the density", "program": "our DFT code", "known_error": "In our tests on over 100 crystals, our DFT code's and VASP's mean charges of an element differed by 0.01 e in the median, and by about 0.3 e at most, in perchlorates, where our DFT code's match a calculation with all the electrons."}, "notes": ["A Bader charge is not an oxidation state: in a salt it's usually smaller, and in an alloy it also counts how the atoms share the space.", "Our own script averages the atoms' charges, and gives any maximum of the density on a bond between two like atoms of a non-metal or metalloid to those atoms.", "Electrons between the atoms, as in an electride, count as an atom's unless the density has a maximum there.", "The values leave out spin–orbit coupling.", "The remaining notes are on the crystal's structure and ground state.", "r²SCAN can give a metal moments that are too large, or that the real one lacks, and can choose the wrong order."], "caution": "The crystal's structure or ground state is in some doubt; see the notes after the results.", "structure": {"cell": {"a": 2.71, "c": 7.242}, "sites": [["Ni", "2g", 0, 0, 0.2345], ["Ir", "1c", 0.5, 0.5, 0], ["Au", "1d", 0.5, 0.5, 0.5]], "relaxed_in": "r²SCAN", "starting_structure": "a calculated one from the Alexandria database"}, "values": {"mean_charges_e": {"Ni": 0.32, "Ir": -0.32, "Au": -0.32}, "mean_basin_volumes_Å3": {"Ni": 10.2, "Ir": 15.8, "Au": 17.0}}, "ground_state": {"method": "r²SCAN", "program": "our DFT code", "energy_above_hull_meV_per_atom": 88, "magnetic_order": "antiferromagnetic", "kind_of_order_is_decided_in_this_method": false}, "notes_on_the_results": {"notes": ["The remaining notes are on the crystal's structure and ground state.", "The magnetic order is undecided, since the lowest states are too close to rank with confidence."]}, "run_times": {"this_property": ["Our DFT code, r²SCAN single point with Bader charges (8 atoms, 1,944 k-points, spin-polarised): 37 s on 16 vCPUs (AMD EPYC)."]}}